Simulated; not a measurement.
{"material": "amorphous SiO₂/largely crystalline HfO₂ with an oxide layer of 50% Dy and 50% Sr", "family": "dipole layers between amorphous silica and largely crystalline hafnia", "design": {"dopant": "Dy", "codopant": "Sr", "share": 50}, "added_cations_1e14_per_cm2": {"Dy": 3.63, "Sr": 3.63}, "method": "Learned potentials made this structure. NEP89 quenched the two films, and PET-MAD relaxed them, and then, with every mass set to 25 u, melted the middle of the stack at 5000 K, held it at 3200 K for 4.5 ps, cooled it to 1400 K in 9 ps and then to 100 K, and relaxed it. r²SCAN in our DFT code at 500 eV (PAW, Γ point, dipole correction) then relaxed it for up to 12 steps, towards 0.12 eV/Å. Atoms tagged 0 stayed where the potentials put them, and those tagged 2 moved as one body. The undoped stacks' and crystalline oxides' values were calculated beforehand in our DFT code, with the same PAW files. A threshold shift is the vacuum step of a blank, which is the same stack with a layer of HfO₂, less this stack's. The learned potential is poor for open 4f shells, so it melted Y in place of Dy, and only the DFT relaxation tells the two apart. There Dy is trivalent, with its 4f electrons held in the core, so their levels are left out of the gap.", "check_against_measurements": "This method missed its check: for six elements, differences between mean shifts were 0.32 V off, where 0.25 was allowed and predicting no change gives 0.44. That supports a large change's direction, and not its size. The other quantities are unchecked. Measured with Dy alone, in other stacks: about −0.25 V from a 1 nm cap, of which an unknown share reached the interface (Van Elshocht et al., Journal of Vacuum Science and Technology B 27, 209, 2009). Measured with Sr alone, in other stacks: the most negative of five caps of unknown dose (Kirsch et al., Applied Physics Letters, 2008), whose shifts were 0.25 to 0.6 V in size (Sivasubramani et al., VLSI Symposium 2007).", "limits": "There is no silicon channel, gate metal or fixed charge, and the layer was put at the interface by hand. The potentials have no explicit long-range electrostatics. PET-MAD's energies favour large dipoles more than r²SCAN's do, so it probably exaggerates differences between layers. The slab's free faces can set its gap. The melt's height is fixed by an assumed volume for each oxide, which the added thickness mostly repeats.", "note": "This is one small glass. Its step scatters from glass to glass by 0.6 to 1.2 V, depending on the layer, so only the mean of many is a prediction. A state's shares are as our DFT code divides it among the atoms, and another division would give other shares.", "caution": "Some of these results are doubtful; see the notes after them.", "zero_of_the_shifts": "The blank only adds HfO₂ to HfO₂, which should shift nothing, yet its vacuum step lies 0.26 ± 0.05 V from that of the stack with no layer, for an unknown cause. So the zero of these shifts is unsure by about that much, and those from the blank were mostly more negative than the measured ones.", "threshold_shift_of_all_cells_V": {"mean": -0.905, "standard_error": 0.085, "cells": 127, "mean_from_the_stack_with_no_layer": -0.65}, "r2SCAN": {"vacuum_step_hafnia_less_silica_eV": -0.556, "slab_gap_eV": 4.147, "highest_filled_state_shares": {"O": 0.95, "Si": 0.0, "Hf": 0.03, "Sr": 0.01, "Dy": 0.01}, "lowest_empty_state_shares": {"O": 0.41, "Si": 0.0, "Hf": 0.58, "Sr": 0.0, "Dy": 0.01}, "threshold_shift_V": -1.089, "largest_force_left_eV_per_angstrom": 0.106, "dopants": {"Dy": {"effective_coordination_number": 4.69, "oxygen_bond_angstrom": 2.24, "share_of_its_oxygens_on_Si": 0.1, "share_of_its_oxygens_on_Hf": 0.86}, "Sr": {"effective_coordination_number": 5.06, "oxygen_bond_angstrom": 2.544, "share_of_its_oxygens_on_Si": 0.44, "share_of_its_oxygens_on_Hf": 0.72}}, "Si_O_Si_bridges": 43, "oxygens_on_one_Si": 10, "O_O_bonds": 0}, "structure_from_the_learned_potentials": {"cell_angstrom": [10.5, 10.5, 29.0], "elements": "O O O O O O Si Si Si O O O Si O Si Si Si Si O O O O O Si O O O Si O O Si O O O Si O O O Si O O Si O O O O O Si Si O Si O O O O O Si O O Si O Si O Si Si Si O O Si O O O O Hf Hf O Hf Hf O O Hf O O O Hf O O O O O O O Hf O Hf O O O O O Hf Hf O O O Hf Hf Hf O Hf O Hf O O O Hf O Hf O O O O O Hf O O O O O Hf O O Hf O Hf O O O Hf O O Hf Hf O O O O Sr Dy Sr Dy O O O O Dy Sr Dy O Sr O O", "tags": "110011000000110100011000011101011011011011000001000010111000010101010111122221121222212121222121212221222112111121121212212111122212111111112212111111111111111111", "positions_angstrom": [[8.974, 7.061, 12.682], [0.551, 5.893, 12.001], [2.245, 6.961, 5.901], [9.739, 0.756, 5.115], [0.451, 1.264, 10.912], [6.4, 0.157, 10.444], [4.377, 3.445, 6.683], [8.325, 4.834, 6.463], [2.793, 5.748, 6.83], [3.972, 4.904, 6.05], [1.731, 2.239, 8.753], [9.006, 8.667, 5.442], [3.331, 0.178, 11.218], [9.899, 9.738, 12.289], [6.05, 4.673, 8.691], [7.077, 1.134, 11.548], [5.438, 9.182, 6.519], [8.047, 7.608, 6.24], [8.058, 1.578, 6.886], [1.997, 9.837, 11.604], [6.462, 8.319, 12.128], [2.16, 9.079, 7.652], [0.265, 2.458, 6.691], [9.608, 6.411, 8.474], [4.755, 3.789, 8.243], [7.128, 4.032, 9.704], [2.986, 5.658, 10.621], [0.449, 10.136, 11.169], [3.973, 8.956, 5.844], [8.613, 4.503, 11.84], [6.451, 1.424, 6.763], [8.406, 1.936, 10.895], [4.187, 7.568, 13.219], [10.213, 9.863, 7.322], [9.422, 5.948, 11.641], [1.284, 3.729, 10.934], [1.187, 9.284, 5.244], [5.434, 5.898, 9.56], [6.926, 6.219, 15.334], [9.506, 5.06, 7.576], [9.344, 6.188, 10.041], [1.913, 5.016, 11.689], [5.422, 9.258, 8.162], [1.712, 4.614, 7.302], [3.032, 2.526, 6.569], [6.487, 8.022, 6.113], [5.645, 2.652, 6.051], [3.943, 6.585, 9.663], [9.346, 2.083, 6.025], [3.34, 6.514, 8.142], [2.411, 8.58, 6.116], [6.914, 4.845, 7.31], [3.885, 0.073, 9.694], [8.411, 7.38, 7.848], [0.312, 9.398, 9.752], [6.395, 2.695, 11.84], [1.623, 2.258, 10.387], [0.404, 7.352, 8.245], [8.251, 6.157, 5.526], [1.647, 2.975, 7.324], [6.047, 0.08, 5.96], [4.863, 8.439, 12.06], [5.942, 1.275, 8.296], [7.704, 3.4, 11.059], [10.173, 9.781, 5.701], [5.407, 0.031, 9.169], [8.738, 3.546, 5.542], [4.254, 7.91, 10.552], [0.667, 8.96, 8.266], [7.125, 7.749, 14.77], [7.427, 0.337, 12.858], [2.947, 1.774, 11.234], [0.097, 8.2, 18.546], [2.03, 4.367, 22.353], [9.028, 4.361, 22.359], [0.279, 0.226, 22.061], [0.284, 6.95, 23.454], [7.19, 8.397, 19.659], [7.451, 3.936, 18.14], [7.282, 5.476, 22.074], [0.142, 10.05, 19.482], [7.282, 0.227, 22.068], [5.533, 5.807, 23.885], [0.263, 2.947, 21.87], [3.78, 1.698, 23.454], [9.251, 4.363, 20.29], [2.029, 0.558, 23.871], [8.021, 6.687, 18.981], [5.527, 2.995, 23.838], [10.15, 0.222, 17.639], [2.039, 8.25, 23.817], [3.798, 8.2, 21.866], [0.275, 1.699, 23.453], [0.382, 4.722, 15.204], [3.788, 6.953, 23.454], [7.847, 8.944, 17.804], [9.034, 8.248, 23.831], [10.185, 5.743, 17.81], [2.034, 5.811, 23.877], [2.022, 2.997, 23.82], [5.534, 9.612, 22.35], [0.136, 2.889, 19.744], [9.03, 0.552, 23.879], [3.783, 0.227, 22.059], [5.538, 8.249, 23.829], [7.251, 2.783, 19.753], [3.727, 7.897, 19.801], [5.533, 4.362, 22.362], [2.635, 6.794, 15.871], [3.87, 3.283, 19.495], [4.295, 4.626, 18.127], [9.138, 7.429, 17.181], [5.525, 0.552, 23.877], [5.438, 9.481, 20.093], [8.82, 2.407, 15.846], [7.278, 1.699, 23.461], [5.506, 1.854, 19.363], [9.029, 9.612, 22.352], [1.406, 1.919, 15.373], [9.037, 5.805, 23.883], [3.788, 2.948, 21.873], [3.173, 2.126, 17.935], [3.786, 5.474, 22.069], [8.107, 8.89, 13.273], [8.78, 9.908, 14.876], [8.398, 5.847, 15.983], [5.817, 0.092, 16.623], [9.021, 2.996, 23.837], [7.276, 2.945, 21.876], [2.032, 9.616, 22.346], [8.893, 9.435, 20.295], [0.28, 5.473, 22.068], [6.145, 5.485, 18.46], [1.225, 1.247, 19.512], [1.352, 1.265, 17.16], [1.958, 4.067, 20.184], [2.073, 9.329, 20.208], [5.542, 6.95, 19.72], [1.88, 7.98, 17.297], [5.675, 4.242, 20.249], [0.278, 8.198, 21.868], [7.286, 6.952, 23.46], [9.542, 4.125, 16.53], [7.288, 8.197, 21.871], [0.205, 7.82, 15.946], [2.227, 6.795, 19.063], [8.94, 1.718, 19.66], [2.674, 4.144, 16.207], [4.48, 0.211, 18.183], [9.98, 1.409, 13.915], [8.023, 0.384, 16.589], [5.994, 6.442, 16.686], [0.428, 3.19, 17.754], [3.934, 8.475, 17.935], [2.256, 9.965, 17.016], [0.145, 6.293, 19.798], [5.025, 5.278, 12.577], [1.062, 6.525, 14.364], [6.309, 5.125, 14.393], [4.822, 8.444, 15.553], [4.434, 10.048, 12.21], [2.613, 4.93, 13.12]]}, "structure_after_r2SCAN": {"cell_angstrom": [10.5, 10.5, 29.0], "elements": "O O O O O O Si Si Si O O O Si O Si Si Si Si O O O O O Si O O O Si O O Si O O O Si O O O Si O O Si O O O O O Si Si O Si O O O O O Si O O Si O Si O Si Si Si O O Si O O O O Hf Hf O Hf Hf O O Hf O O O Hf O O O O O O O Hf O Hf O O O O O Hf Hf O O O Hf Hf Hf O Hf O Hf O O O Hf O Hf O O O O O Hf O O O O O Hf O O Hf O Hf O O O Hf O O Hf Hf O O O O Sr Dy Sr Dy O O O O Dy Sr Dy O Sr O O", "tags": "110011000000110100011000011101011011011011000001000010111000010101010111122221121222212121222121212221222112111121121212212111122212111111112212111111111111111111", "positions_angstrom": [[9.045, 6.893, 12.706], [0.599, 5.83, 11.895], [2.245, 6.961, 5.901], [9.739, 0.756, 5.115], [0.467, 1.187, 10.928], [6.418, 0.092, 10.421], [4.377, 3.445, 6.683], [8.325, 4.834, 6.463], [2.793, 5.748, 6.83], [3.972, 4.904, 6.05], [1.731, 2.239, 8.753], [9.006, 8.667, 5.442], [3.361, 0.117, 11.228], [9.938, 9.579, 12.254], [6.05, 4.673, 8.691], [7.15, 1.051, 11.496], [5.438, 9.182, 6.519], [8.047, 7.608, 6.24], [8.058, 1.578, 6.886], [2.031, 9.76, 11.567], [6.515, 8.271, 11.99], [2.16, 9.079, 7.652], [0.265, 2.458, 6.691], [9.608, 6.411, 8.474], [4.755, 3.789, 8.243], [7.105, 4.008, 9.707], [3.025, 5.595, 10.593], [0.482, 10.056, 11.173], [3.973, 8.956, 5.844], [8.72, 4.377, 11.752], [6.451, 1.424, 6.763], [8.426, 1.856, 10.748], [4.286, 7.38, 13.079], [10.213, 9.863, 7.322], [9.465, 5.846, 11.594], [1.276, 3.67, 10.852], [1.187, 9.284, 5.244], [5.447, 5.899, 9.548], [6.972, 5.946, 15.116], [9.506, 5.06, 7.576], [9.315, 6.184, 10.025], [1.935, 4.921, 11.618], [5.422, 9.258, 8.162], [1.712, 4.614, 7.302], [3.032, 2.526, 6.569], [6.487, 8.022, 6.113], [5.645, 2.652, 6.051], [3.95, 6.566, 9.648], [9.346, 2.083, 6.025], [3.34, 6.514, 8.142], [2.411, 8.58, 6.116], [6.914, 4.845, 7.31], [3.9, 0.077, 9.694], [8.411, 7.38, 7.848], [0.302, 9.38, 9.739], [6.47, 2.597, 11.815], [1.629, 2.182, 10.386], [0.404, 7.352, 8.245], [8.251, 6.157, 5.526], [1.647, 2.975, 7.324], [6.047, 0.08, 5.96], [4.914, 8.345, 11.979], [5.942, 1.275, 8.296], [7.746, 3.313, 11.001], [10.173, 9.781, 5.701], [5.417, 0.024, 9.165], [8.738, 3.546, 5.542], [4.236, 7.915, 10.478], [0.667, 8.96, 8.266], [7.118, 7.497, 14.611], [7.558, 0.252, 12.782], [2.951, 1.715, 11.253], [0.124, 7.749, 18.414], [2.005, 3.903, 22.141], [9.002, 3.896, 22.147], [0.253, -0.239, 21.849], [0.258, 6.486, 23.242], [7.16, 7.964, 19.478], [7.446, 3.581, 17.883], [7.256, 5.012, 21.862], [0.133, 9.604, 19.313], [7.256, -0.238, 21.856], [5.507, 5.342, 23.673], [0.237, 2.483, 21.658], [3.754, 1.233, 23.242], [9.183, 3.887, 20.075], [2.003, 0.093, 23.659], [7.961, 6.275, 18.756], [5.501, 2.531, 23.626], [10.18, -0.244, 17.463], [2.013, 7.786, 23.605], [3.772, 7.735, 21.654], [0.249, 1.234, 23.241], [0.275, 4.286, 15.033], [3.763, 6.488, 23.241], [7.83, 8.561, 17.649], [9.008, 7.783, 23.619], [10.165, 5.338, 17.657], [2.009, 5.346, 23.665], [1.996, 2.533, 23.608], [5.508, 9.148, 22.137], [0.105, 2.449, 19.528], [9.004, 0.088, 23.667], [3.757, -0.238, 21.847], [5.513, 7.784, 23.617], [7.259, 2.435, 19.531], [3.73, 7.493, 19.592], [5.507, 3.897, 22.15], [2.556, 6.396, 15.684], [3.861, 2.898, 19.271], [4.278, 4.205, 17.874], [9.129, 7.072, 17.073], [5.499, 0.088, 23.665], [5.413, 9.063, 19.891], [8.754, 2.047, 15.747], [7.252, 1.234, 23.249], [5.508, 1.488, 19.144], [9.004, 9.147, 22.14], [1.432, 1.552, 15.213], [9.011, 5.341, 23.671], [3.762, 2.484, 21.661], [3.147, 1.715, 17.762], [3.76, 5.01, 21.857], [8.136, 8.727, 13.199], [8.76, 9.66, 14.814], [8.431, 5.563, 15.783], [5.809, -0.278, 16.484], [8.995, 2.531, 23.625], [7.25, 2.481, 21.664], [2.006, 9.152, 22.134], [8.873, 9.001, 20.095], [0.254, 5.009, 21.856], [6.105, 5.098, 18.207], [1.201, 0.82, 19.32], [1.36, 0.841, 16.98], [1.906, 3.679, 19.963], [2.069, 8.894, 19.986], [5.513, 6.533, 19.496], [1.884, 7.603, 17.11], [5.659, 3.858, 20.019], [0.252, 7.734, 21.656], [7.26, 6.488, 23.248], [9.446, 3.764, 16.427], [7.262, 7.732, 21.659], [0.168, 7.501, 15.824], [2.274, 6.362, 18.832], [8.877, 1.3, 19.343], [2.614, 3.724, 15.946], [4.462, -0.171, 18.03], [9.938, 1.21, 13.841], [8.006, 0.07, 16.556], [5.98, 6.064, 16.438], [0.382, 2.772, 17.556], [3.93, 8.089, 17.734], [2.299, 9.578, 16.763], [0.271, 5.827, 19.616], [4.988, 5.063, 12.471], [0.885, 6.155, 14.291], [6.465, 4.852, 14.109], [4.821, 8.149, 15.408], [4.458, 9.947, 12.2], [2.591, 4.733, 13.052]]}, "notes_on_the_results": {"known_limit": "Where our DFT code holds a lanthanide's 4f shell in the core, it uses pslibrary's PAW files with an added f projector. That projector was set by agreement with VASP, so a repeat in VASP isn't wholly independent. "}, "run_times": ["melt and quench of 2 cells with the learned potential PET-MAD, 64 runs (162 atoms): 2,756 to 5,917 s each on 4 vCPUs (AMD EPYC, Intel Xeon).", "r²SCAN relaxation in our DFT code, 128 runs (162 atoms): 117 to 657 s each on 16 vCPUs (AMD EPYC, Intel Xeon).", "HSE06 single point in our DFT code, 3 runs (162 atoms): 577 to 1,061 s each on 16 vCPUs (AMD EPYC, Intel Xeon)."]}